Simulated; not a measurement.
{"formula": "FeAu3", "space_group": "P4/mmm", "property": "relaxed structure and formation energy", "method": {"name": "r²SCAN", "program": "dft", "known_error": "On magnetic metals in our tests, it missed measured formation enthalpies by 0.08 eV per atom and volumes by 2% on average. Its competing phases and elements may have used any of our builds. Put on one zero, their energies agreed within 0.13 meV per atom in nine of ten, but about one magnetic run in fifty ended in another state."}, "notes": ["A learned potential took the relaxation's first steps, and DFT finished it. No distortion of lower symmetry was looked for, except any that an order of spins or orbitals brings, so the crystal may be unstable against one.", "The values with spin–orbit coupling rest on a further run, with no atom moved and the spins started along c. All the others leave it out.", "The hull is built from a list of measured and predicted phases of these elements, in the same method. Most of those were relaxed by a learned potential and then loosely by DFT, which in a few left the potential's cell as it was.", "In our tests the cohesive energies of 22 transition metals missed by 0.4 eV per atom on average, and a compound carries its elements' errors in proportion.", "The states at the Fermi level are averaged over about 0.1 eV.", "A label such as Au1 counts that element's sites, in the structure's order.", "The formation energy is relative to ferromagnetic bcc Fe and fcc Au.", "r²SCAN puts the magnetic metals Cr, Fe and Co too low in energy beside many of their compounds, so one that has been made can seem unstable, most of all where that element is among its competing phases. In our tests, the formation energies of CoSb, Co₂P, Zr₂Co, HfCo₂, FeGe, FeSi and Cr₃Si lay about 0.1 to 0.2 eV per atom above measured ones, but those of Pt's alloys with Cr or Fe (CrPt₃, FePt, FePt₃ and Fe₃Pt) lay about as far below.", "r²SCAN can give a metal moments that are too large, or that the real one lacks, and can choose the wrong order."], "caution": "Some of these results are doubtful; see the notes after them.", "values": {"formation_energy_eV_per_atom": 0.038, "energy_above_hull_meV_per_atom": 38, "cohesive_energy_eV_per_atom": 3.7, "band_gap_eV": 0.0, "states_at_fermi_level_per_eV_per_atom": 0.47, "unenhanced_sommerfeld_coefficient_mJ_per_K2_per_mol_of_atoms": 1.11, "density_g_per_cm3": 16.39, "volume_Å3_per_atom": 16.38, "magnetic_order": "antiferromagnetic", "kind_of_order_is_decided_in_this_method": true, "net_moment_μB_per_formula_unit": 0.0, "formation_energy_with_spin_orbit_eV_per_atom": 0.028, "band_gap_with_spin_orbit_eV": 0.0, "states_at_fermi_level_with_spin_orbit_per_eV_per_atom": 0.48, "dimensions_of_bonding": 3, "is_polar": false, "nearest_neighbours_Å": {"Fe–Au": 2.73, "Au–Au": 2.85}, "neighbours": {"Fe": "8 Au at 2.73 Å and 4 Fe at 2.85 Å [cuboctahedron]", "Au1": "12 Au (4 at 2.85 and 8 at 2.97 Å) [cuboctahedron]", "Au2": "4 Fe at 2.73 Å and 8 Au (4 at 2.85 and 4 at 2.97 Å) [cuboctahedron]"}, "lowest_mixture_of_other_formulas": [{"formula": "Au", "share_of_atoms": 0.75}, {"formula": "Fe", "share_of_atoms": 0.25}], "energy_above_that_mixture_meV_per_atom": 38}, "measured": ["Measured on FeAu3 (alloy, Fm-3m): saturation moment per atom 0.725 μB."], "structure": {"cell": {"a": 2.853, "c": 8.046}, "sites": [["Fe", "1a", 0, 0, 0], ["Au", "1b", 0, 0, 0.5], ["Au", "2h", 0.5, 0.5, 0.2284]], "relaxed_in": "r²SCAN", "before_relaxation": {"source": "a calculated one from the Alexandria database", "space_group": "Pmmm", "cell": {"a": 2.872, "b": 3.75, "c": 6.262}, "sites": [["Fe", "1a", 0, 0, 0], ["Au", "1c", 0, 0, 0.5], ["Au", "2t", 0.5, 0.5, 0.2286]]}}, "notes_on_the_results": {"notes": ["The crystal's relaxation moved far from the starting structure.", "The crystal's relaxation began in space group Pmmm with 4 atoms in the primitive cell, and ended within 0.03 Å of the higher symmetry of space group P4/mmm.", "Another structure of this formula, one from the Materials Project in space group Fm-3m, lies 68 meV per atom above the crystal."]}, "run_times": {"relaxation_and_ground_state": ["The learned potential PET-OMat, first guess at the structure, which DFT may not use (4 atoms): 9 s on 4 vCPUs (AMD EPYC).", "r²SCAN single point, 19 runs: from 7 s (4 atoms, 144 k-points, spin-polarised) to 45 s (16 atoms, 108 k-points, spin-polarised, light settings) on 4 vCPUs, summing to 5.0 min.", "r²SCAN single point, 3 runs (16 atoms, spin-polarised, light settings): from 17 s (144 k-points) to 27 s (132 k-points) on 16 vCPUs (Intel Xeon), summing to 64 s.", "r²SCAN relaxation, 7 runs (spin-polarised): from 8 s (8 atoms, 300 k-points, 2 steps) to 52 s (4 atoms, 3,264 k-points, 6 steps) on 16 vCPUs, summing to 3.1 min.", "r²SCAN single point (8 atoms, 243 k-points, spin-polarised, light settings): 35 s on 4 vCPUs (AMD EPYC).", "r²SCAN single point with band energies (8 atoms, 1,632 k-points, bands at 318 k-points, spin-polarised): 32 s on 16 vCPUs (AMD EPYC).", "r²SCAN single point with density of states (8 atoms, 162 k-points, 1,296-point k-mesh for the density of states, spin-polarised): 20 s on 16 vCPUs (Intel Xeon).", "r²SCAN+SOC single point with density of states (8 atoms, 162 k-points, 1,296-point k-mesh for the density of states): 65 s on 16 vCPUs (Intel Xeon).", "Together these used 2.0 vCPU-hours."]}}